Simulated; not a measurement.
{"formula": "RbTlRhCl6", "space_group": "P312", "property": "effective masses", "method": {"name": "r²SCAN+rVV10 without spin–orbit coupling or phonons, as the bare bands' conductivity masses, averaged over each edge's carriers at 300 K", "program": "The DFT code and BoltzTraP2 26.3.1"}, "notes": ["A carrier's mass is the harmonic mean over directions.", "The distance to the next band is the least at one k-point, among the states within 0.1 eV of the edge.", "Spin–orbit coupling on its heavy atoms can change the masses markedly.", "The moments are held in their order, which a real crystal may have lost at 300 K. Another order, even of nearly the same energy, can halve or double a heavy mass.", "Values are capped at 50 mₑ. A heavier mass is only rough, and the interpolation's noise can make it far too light.", "The remaining notes are on the crystal's structure and ground state.", "r²SCAN+rVV10 can choose the wrong magnetic order, or give one to a crystal that really has none."], "caution": "Some of these results are doubtful; see the notes after them.", "values": {"electron_mass_mₑ": 42, "electron_masses_by_direction_mₑ": {"in the ab plane": 36, "along c": "over 50"}, "electron_density_of_states_mass_mₑ": 9.1, "effective_density_of_conduction_states_at_300_K_per_cm3": 6.9e+20, "distance_to_the_next_conduction_band_of_its_spin_eV": 0.98, "hole_mass_mₑ": "over 50", "hole_masses_by_direction_mₑ": {"in the ab plane": 39, "along c": "over 50"}, "hole_density_of_states_mass_mₑ": 19, "effective_density_of_valence_states_at_300_K_per_cm3": 2.1e+21, "distance_to_the_next_valence_band_of_its_spin_eV": 0.9}, "structure": {"cell": {"a": 6.903, "c": 6.695}, "sites": [["Rb", "1a", 0, 0, 0], ["Tl", "1d", "1/3", "2/3", 0.5], ["Rh", "1f", "2/3", "1/3", 0.5], ["Cl", "6l", 0.3938, 0.0575, 0.705]], "relaxed_in": "r²SCAN+rVV10", "starting_structure": "a calculated one from the Alexandria database"}, "ground_state": {"method": "r²SCAN+rVV10", "program": "dft", "energy_above_hull_meV_per_atom": 107, "magnetic_order": "antiferromagnetic"}, "notes_on_the_results": {"notes": ["Electrons: 35.9 mₑ in the ab plane and 65 along c, with a harmonic mean of 42.2. Their density-of-states mass, with all bands and valleys, is 9.12 mₑ. At the edge's own wavevector, the next band of its spin lies 1.18 eV higher. Among the states within 0.1 eV of the edge, that vertical distance falls to about 0.98 eV.", "Holes: 38.8 mₑ in the ab plane and over 230 along c, with a harmonic mean of 54. Their density-of-states mass, with all bands and valleys, is 19.2 mₑ. At the edge's own wavevector, the next band of its spin lies 0.90 eV lower. Among the states within 0.1 eV of the edge, that vertical distance is no smaller.", "The gap of these bands, 0.32 eV, is well under HSE06's, 0.84, so their edges may be other states than the real ones, or have other shapes.", "The magnetic cell is twice as large as the crystal's primitive cell. That folds the bands, so the next band can be the same one, brought from another wavevector.", "The remaining notes are on the crystal's structure and ground state.", "In r²SCAN+rVV10, a gap as narrow as this crystal's is often half the real one, or less."], "on_the_method": {"known_error": "We have no test on magnets or on bands as narrow as its electrons' and holes', whose masses depend strongly on the functional, and whose real carriers often hop as small polarons."}}, "run_times": {"this_property": ["r²SCAN+rVV10 single point with band energies, 4 runs (18 atoms, 75 k-points, spin-polarised): from 22 s (bands at 17 k-points) to 2.7 min (bands at 320 k-points) on 16 vCPUs, summing to 5.3 min.", "BoltzTraP2, band interpolation and Boltzmann transport (18 atoms, 4 bands, 23 irreducible k-points): 2 s on 4 vCPUs (Intel Xeon).", "Together these used 85 vCPU-minutes."]}}